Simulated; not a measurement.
{"formula": "C9H18AgClN6S3", "space_group": "R3c", "property": "band gap", "method": {"name": "HSE06, without phonons or spin–orbit coupling, but for the values that name the coupling", "program": "dft", "known_error": "In our tests on crystals other than halides to which it gave 4 to 6 eV, HSE06 missed 14 measured band gaps by 0.4 eV on average, nearly always too narrow, and 28 edges of absorption by as much, either way."}, "notes": ["HSE06's band edges were sought on its k-mesh, at points where the ground state's bands lie at or near their edges, and where its own levels pointed to a narrower gap. So a place that symmetry doesn't fix is usually taken from those bands, and is only rough.", "Coordinates of k are in the reciprocal axes of the conventional cell."], "structure": {"cell": {"a": 14.624, "c": 12.107}, "sites": [["Ag", "6a", 0, 0, 0.002], ["C", "18b", 0.0077, 0.4182, 0.4602], ["C", "18b", 0.0685, 0.5238, 0.6151], ["C", "18b", 0.1115, 0.4085, 0.8848], ["N", "18b", 0.0658, 0.2343, 0.8547], ["N", "18b", 0.1576, 0.3682, 0.965], ["H", "18b", 0.0031, 0.3086, 0.7549], ["H", "18b", 0.0326, 0.2905, 0.254], ["H", "18b", 0.046, 0.1634, 0.8187], ["H", "18b", 0.1377, 0.3488, 0.7294], ["H", "18b", 0.1689, 0.4878, 0.8575], ["H", "18b", 0.1842, 0.4028, 0.0395], ["S", "18b", 0.0399, 0.1879, 0.533], ["Cl", "6a", 0, 0, 0.2678]], "relaxed_in": "r²SCAN+rVV10", "starting_structure": "a measured one from the Crystallography Open Database"}, "values": {"band_gap_eV": 4.5, "gap_type": "indirect, but nearly direct", "valence_top_at": "Γ", "conduction_bottom_at": "near k = (0.05, 0.95, 0.06)", "least_direct_gap_eV": 4.52, "least_direct_gap_at": "near k = (0.96, 0.04, 0)", "band_gap_with_spin_orbit_eV": 4.48}, "ground_state": {"method": "r²SCAN+rVV10", "program": "dft", "energy_above_hull_meV_per_atom": 130, "band_gap_eV": 3.51, "magnetic_order": "none"}, "notes_on_the_results": {"notes": ["The gap with spin–orbit coupling is HSE06's, less the 0.02 eV that the coupling takes from the gap in r²SCAN on this structure."]}, "run_times": {"this_property": ["HSE06 single point with band energies (76 atoms, 2×2×2 k-mesh, bands at 2 k-points): 68 s on 16 vCPUs (Intel Xeon).", "r²SCAN single point, 2 runs (76 atoms): 16 s (3×3×3 k-mesh) and 33 s (4×4×4 k-mesh) on 16 vCPUs (Intel Xeon).", "r²SCAN single point with band energies, 3 runs (76 atoms, 3×3×3 k-mesh): from 42 s (bands at 16 k-points) to 67 s (bands at 24 k-points) on 16 vCPUs (Intel Xeon), summing to 2.8 min.", "r²SCAN+SOC single point with band energies (76 atoms, 3×3×3 k-mesh, with a search for the band edges over many further k-points): 3.7 min on 16 vCPUs (Intel Xeon).", "Together these used 2.3 vCPU-hours.", "Of these, the runs added for a study of the band edges with spin–orbit coupling (methods run: r²SCAN, r²SCAN+SOC) used 2.0 vCPU-hours.", "A calculation may also rest on runs that weren't added for it."]}}